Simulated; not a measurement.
{"series": "O (between the sites) paired with another guest in Mo", "what_changes": "the other guest", "about": "These values are gathered from the members' own records, and the series may have further members that aren't given here. A pair of members is compared in the methods that have both. The methods disagree on it if two put it in opposite orders, each by more than any stated margin, and it's otherwise too close to tell if one is within that margin. Signs are counted likewise. A percentage is null where the mean size is within the margin. Agreement between methods doesn't show that they're right.", "quantities": [{"quantity": "the greatest binding energy among the forms calculated, positive where the two attract, in eV", "methods_and_checks": ["Plane-wave PAW DFT in VASP 6.6.1, at 0 K and with no zero-point energy, in one periodic supercell of the ideal crystal. The learned potential PET-MAD proposed starts, and r²SCAN relaxed them. PBEsol and RPBE are single points on those structures, scaled to each one's own volume, and might themselves prefer others. All three share r²SCAN's corrections for a denser k-mesh and for elastic images. Against five measured pairs of substitutional metals in Cu and Ag, r²SCAN's mean error is 0.03 eV (29%), and it missed our mark on their differences, so close members may be out of order. It binds six measured pairs with interstitial guests in Nb and Ta 8 to 80% too weakly, which met our mark for two interstitials, and missed it for an interstitial with a substitutional guest. Compounds haven't been checked. In three tests in Al and Cu, a larger cell moved r²SCAN's values by 0.001 to 0.08 eV (2 to 60%)."], "members": [{"member": "Ag (in place of Mo)", "note": "r²SCAN's are 2.61 Å apart. Its own record lists doubts.", "r²SCAN": 0.625, "PBEsol": 0.589, "RPBE": 0.602}, {"member": "Al (in place of Mo)", "note": "r²SCAN's are 1.77 Å apart. Its own record lists doubts.", "r²SCAN": 1.092, "PBEsol": 1.015, "RPBE": 0.963}, {"member": "B (between the sites)", "note": "r²SCAN's are 2.92 Å apart. Its own record lists doubts.", "r²SCAN": 0.509, "PBEsol": 0.513, "RPBE": 0.477}, {"member": "C (between the sites)", "note": "r²SCAN's are 2.90 Å apart. Its own record lists doubts.", "r²SCAN": 0.466, "PBEsol": 0.478, "RPBE": 0.428}, {"member": "Cl (in place of Mo)", "note": "r²SCAN's are 2.36 Å apart. Its own record lists doubts.", "r²SCAN": 2.047, "PBEsol": 1.924, "RPBE": 1.817}, {"member": "Cu (in place of Mo)", "note": "r²SCAN's are 1.96 Å apart. Its own record lists doubts.", "r²SCAN": 1.046, "PBEsol": 1.009, "RPBE": 0.873}, {"member": "F (off-centre in a vacancy of Mo)", "note": "r²SCAN's are 2.43 Å apart. Its own record lists doubts.", "r²SCAN": 2.653, "PBEsol": 2.657, "RPBE": 2.461}, {"member": "H (between the sites)", "note": "r²SCAN's are 2.38 Å apart.", "r²SCAN": 0.183, "PBEsol": 0.207, "RPBE": 0.229}, {"member": "Mg (in place of Mo)", "note": "r²SCAN's are 1.84 Å apart. Its own record lists doubts.", "r²SCAN": 1.295, "PBEsol": 1.186, "RPBE": 1.123}, {"member": "Mn (in place of Mo)", "note": "r²SCAN's are 1.88 Å apart. Its own record lists doubts.", "r²SCAN": 0.867, "PBEsol": 0.946, "RPBE": 0.797}, {"member": "N (between the sites)", "note": "r²SCAN's are 2.52 Å apart. Its own record lists doubts.", "r²SCAN": 0.569, "PBEsol": 0.525, "RPBE": 0.558}, {"member": "Ni (in place of Mo)", "note": "r²SCAN's are 1.95 Å apart. Its own record lists doubts.", "r²SCAN": 1.168, "PBEsol": 1.162, "RPBE": 1.009}, {"member": "O (between the sites)", "note": "r²SCAN's are 2.30 Å apart. Its own record lists doubts.", "r²SCAN": 0.944, "PBEsol": 0.904, "RPBE": 0.938}, {"member": "P (in place of Mo)", "note": "r²SCAN's are 1.81 Å apart. Its own record lists doubts.", "r²SCAN": 0.772, "PBEsol": 0.773, "RPBE": 0.746}, {"member": "Ru (in place of Mo)", "note": "r²SCAN's are 4.84 Å apart. Its own record lists doubts.", "r²SCAN": 0.248, "PBEsol": 0.237, "RPBE": 0.228}, {"member": "S (in place of Mo)", "note": "r²SCAN's are 2.39 Å apart. Its own record lists doubts.", "r²SCAN": 1.81, "PBEsol": 1.684, "RPBE": 1.702}, {"member": "Si (in place of Mo)", "note": "r²SCAN's are 1.73 Å apart. Its own record lists doubts.", "r²SCAN": 0.871, "PBEsol": 0.822, "RPBE": 0.791}, {"member": "Ta (in place of Mo)", "note": "r²SCAN's are 2.12 Å apart.", "r²SCAN": 0.29, "PBEsol": 0.277, "RPBE": 0.267}, {"member": "Ti (in place of Mo)", "note": "r²SCAN's are 1.87 Å apart.", "r²SCAN": 0.853, "PBEsol": 0.819, "RPBE": 0.765}, {"member": "W (in place of Mo)", "note": "r²SCAN's are 4.85 Å apart.", "r²SCAN": 0.01, "PBEsol": 0.005, "RPBE": 0.008}], "agreement": {"margin": 0.02, "all methods": {"on_each_member's_sign": {"agree": 19, "disagree": 0, "too_close_to_tell": 1}, "on_each_pair's_order": {"agree": 181, "disagree": 2, "too_close_to_tell": 7}}, "PBEsol against r²SCAN": {"on_each_member's_sign": {"agree": 19, "disagree": 0, "too_close_to_tell": 1}, "on_each_pair's_order": {"agree": 184, "disagree": 1, "too_close_to_tell": 5}, "mean_difference": -0.0293, "mean_absolute_difference_as_percent_of_the_mean_size": 4.6, "mean_absolute_difference_in_changes_between_members_as_percent_of_their_mean_size": 7.9}, "RPBE against r²SCAN": {"on_each_member's_sign": {"agree": 19, "disagree": 0, "too_close_to_tell": 1}, "on_each_pair's_order": {"agree": 184, "disagree": 1, "too_close_to_tell": 5}, "mean_difference": -0.0768, "mean_absolute_difference_as_percent_of_the_mean_size": 8.9, "mean_absolute_difference_in_changes_between_members_as_percent_of_their_mean_size": 12.2}}}, {"quantity": "the binding energy of the closest form calculated (r²SCAN's lowest of any within 0.15 Å of the least distance), positive where the two attract, in eV", "methods_and_checks": ["Plane-wave PAW DFT in VASP 6.6.1, at 0 K and with no zero-point energy, in one periodic supercell of the ideal crystal. The learned potential PET-MAD proposed starts, and r²SCAN relaxed them. PBEsol and RPBE are single points on those structures, scaled to each one's own volume, and might themselves prefer others. All three share r²SCAN's corrections for a denser k-mesh and for elastic images. Against five measured pairs of substitutional metals in Cu and Ag, r²SCAN's mean error is 0.03 eV (29%), and it missed our mark on their differences, so close members may be out of order. It binds six measured pairs with interstitial guests in Nb and Ta 8 to 80% too weakly, which met our mark for two interstitials, and missed it for an interstitial with a substitutional guest. Compounds haven't been checked. In three tests in Al and Cu, a larger cell moved r²SCAN's values by 0.001 to 0.08 eV (2 to 60%)."], "members": [{"member": "Ag (in place of Mo)", "note": "r²SCAN's are 2.11 Å apart. Its own record lists doubts.", "r²SCAN": 0.151, "PBEsol": 0.121, "RPBE": 0.083}, {"member": "Al (in place of Mo)", "note": "r²SCAN's are 1.77 Å apart. Its own record lists doubts.", "r²SCAN": 1.092, "PBEsol": 1.015, "RPBE": 0.963}, {"member": "B (between the sites)", "note": "r²SCAN's are 2.92 Å apart. Its own record lists doubts.", "r²SCAN": 0.509, "PBEsol": 0.513, "RPBE": 0.477}, {"member": "C (between the sites)", "note": "r²SCAN's are 2.64 Å apart. Its own record lists doubts.", "r²SCAN": 0.393, "PBEsol": 0.376, "RPBE": 0.388}, {"member": "Cl (in place of Mo)", "note": "r²SCAN's are 2.36 Å apart. Its own record lists doubts.", "r²SCAN": 2.047, "PBEsol": 1.924, "RPBE": 1.817}, {"member": "Cu (in place of Mo)", "note": "r²SCAN's are 1.96 Å apart. Its own record lists doubts.", "r²SCAN": 1.046, "PBEsol": 1.009, "RPBE": 0.873}, {"member": "F (off-centre in a vacancy of Mo)", "note": "r²SCAN's are 2.23 Å apart. Its own record lists doubts.", "r²SCAN": 2.141, "PBEsol": 2.142, "RPBE": 1.994}, {"member": "H (between the sites)", "note": "r²SCAN's are 2.38 Å apart.", "r²SCAN": 0.183, "PBEsol": 0.207, "RPBE": 0.229}, {"member": "Mg (in place of Mo)", "note": "r²SCAN's are 1.84 Å apart. Its own record lists doubts.", "r²SCAN": 1.295, "PBEsol": 1.186, "RPBE": 1.123}, {"member": "Mn (in place of Mo)", "note": "r²SCAN's are 1.88 Å apart. Its own record lists doubts.", "r²SCAN": 0.867, "PBEsol": 0.946, "RPBE": 0.797}, {"member": "N (between the sites)", "note": "r²SCAN's are 2.52 Å apart. Its own record lists doubts.", "r²SCAN": 0.569, "PBEsol": 0.525, "RPBE": 0.558}, {"member": "Ni (in place of Mo)", "note": "r²SCAN's are 1.95 Å apart. Its own record lists doubts.", "r²SCAN": 1.168, "PBEsol": 1.162, "RPBE": 1.009}, {"member": "O (between the sites)", "note": "r²SCAN's are 2.30 Å apart. Its own record lists doubts.", "r²SCAN": 0.944, "PBEsol": 0.904, "RPBE": 0.938}, {"member": "P (in place of Mo)", "note": "r²SCAN's are 1.81 Å apart. Its own record lists doubts.", "r²SCAN": 0.772, "PBEsol": 0.773, "RPBE": 0.746}, {"member": "Ru (in place of Mo)", "note": "r²SCAN's are 1.96 Å apart. Its own record lists doubts.", "r²SCAN": 0.156, "PBEsol": 0.148, "RPBE": 0.132}, {"member": "S (in place of Mo)", "note": "r²SCAN's are 2.39 Å apart. Its own record lists doubts.", "r²SCAN": 1.81, "PBEsol": 1.684, "RPBE": 1.702}, {"member": "Si (in place of Mo)", "note": "r²SCAN's are 1.73 Å apart. Its own record lists doubts.", "r²SCAN": 0.871, "PBEsol": 0.822, "RPBE": 0.791}, {"member": "Ta (in place of Mo)", "note": "r²SCAN's are 1.94 Å apart.", "r²SCAN": 0.024, "PBEsol": -0.013, "RPBE": 0.008}, {"member": "Ti (in place of Mo)", "note": "r²SCAN's are 1.87 Å apart.", "r²SCAN": 0.853, "PBEsol": 0.819, "RPBE": 0.765}, {"member": "W (in place of Mo)", "note": "r²SCAN's are 2.05 Å apart.", "r²SCAN": -0.139, "PBEsol": -0.114, "RPBE": -0.102}], "agreement": {"margin": 0.02, "all methods": {"on_each_member's_sign": {"agree": 19, "disagree": 0, "too_close_to_tell": 1}, "on_each_pair's_order": {"agree": 181, "disagree": 2, "too_close_to_tell": 7}}, "PBEsol against r²SCAN": {"on_each_member's_sign": {"agree": 19, "disagree": 0, "too_close_to_tell": 1}, "on_each_pair's_order": {"agree": 183, "disagree": 1, "too_close_to_tell": 6}, "mean_difference": -0.0302, "mean_absolute_difference_as_percent_of_the_mean_size": 5.1, "mean_absolute_difference_in_changes_between_members_as_percent_of_their_mean_size": 7.7}, "RPBE against r²SCAN": {"on_each_member's_sign": {"agree": 19, "disagree": 0, "too_close_to_tell": 1}, "on_each_pair's_order": {"agree": 184, "disagree": 1, "too_close_to_tell": 5}, "mean_difference": -0.0731, "mean_absolute_difference_as_percent_of_the_mean_size": 9.6, "mean_absolute_difference_in_changes_between_members_as_percent_of_their_mean_size": 12.0}}}]}